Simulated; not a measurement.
{"material": "HfO2 with Lu on 6.25% of the cation sites and Nb on 6.25% of the cation sites, stress-free", "series": ["Fluorite oxides with 2 Lu on cation sites and 2 Nb on cation sites, in a cell of 32 formula units, stress-free: the host changes", "HfO2 with 2 X on cation sites and 2 Nb on cation sites, in a cell of 32 formula units, stress-free: the element X changes", "HfO2 with n Lu on cation sites and n Nb on cation sites, in a cell of 32 formula units, stress-free: the number n changes"], "method": "Plane-wave PAW DFT in our DFT code, with static nuclei, in a neutral periodic cell of 32 formula units, Hf28Lu2Nb2O64. Structures were searched with the learned potential PET-MAD, which also proposed the steps, and relaxed on r²SCAN+rVV10's forces at the k-point (¼, ¼, ¼). Values in r²SCAN, PBEsol and LDA are each relaxed again in that functional, on its own lattice, and HSE06's are single points on the r²SCAN+rVV10 structures. Energies, gaps and charges are taken on four k-points that include Γ, after a search for lower electronic states, which also tries spin in the main method, and in the others if the gap is narrow. A gap is between the last filled and the first empty level there, a defect's included. The smooth cutoff is centred at 570 eV, or 510 eV in HSE06. The cell's edges are free and its angles held, but for the monoclinic phase's own. The polar phase's long axis is a, its polar and spacer layers alternate along b, and its polar axis is c. Space groups are those of the pure oxides. Each phase was tested for a plateau by relaxing its atoms further, towards 0.001 eV/Å, and then its cell if they moved, and any fall of over 0.5 meV per formula unit was kept. The cations are in one fixed quasi-random arrangement. Coordinations are Hoppe's effective ones, with their weighted bond lengths. The search for the tetragonal phase leans against forms in which Hf and Zr lose their eighth bond, and of two searches for a sevenfold phase, one that keeps it whole is preferred to one that half collapses. Two cells' levels are lined up by the mean electrostatic potential at their O atoms. There is no vibrational, surface or interface energy.", "known_errors": ["The checks against measurements give mean differences, for r²SCAN+rVV10 unless another method is named. Our marks were set beforehand. A value's is in brackets, and changes between compositions or stresses have to be within 50% of their size, with 80% going the right way.", "The polar phase's lattice constants, against measured ones of HfO2 with Ce, Y or Zr and of ZrO2: 0.6% off on 16 values (mark 1%). This met our marks.", "The HSE06 gap, against a film of Hf0.5Zr0.5O2: 6% too high on 1 value (mark 10%). This met our marks.", "The tetragonal phase's energy over the monoclinic's at 0 K, against the heats of that change in hot HfO2 and ZrO2: 28% too high on 2 values (mark 30%); the change is 98% off. This missed our marks.", "Whether the dopants with which one lab found a high remanent polarisation (Y, La, Sr, Ba, Nd, Sm and Er) favour polar over monoclinic HfO2, at 6.25%, more than those with a low one (Al, Ga, In, Mg, Co and Ni): 42 of 42 pairs go the right way. This met our marks. The order within either group wasn't tested.", "Which way HfO2's phases move with more Y, Sr, Ba, Mg or Ce, against experiment: 5 of 6 go the right way. This met our marks. The wrong one is Mg's.", "Other dopants weren't checked, nor the effects of vacancies or strain.", "VASP's r²SCAN+rVV10 differs by 6% on 23 energies (of 36 meV per formula unit on average).", "In undoped crystals, on 33 energies (of 47 meV per formula unit on average), the differences from the RPA are 6% for r²SCAN+rVV10, 33% for r²SCAN, 13% for PBEsol, 35% for LDA and 50% for HSE06.", "A doped cell's stress-free phases are searched twice, the second time harder. So a lower form may remain.", "Another quasi-random arrangement of the dopants changed 84 energies between phases by 24% on average, and 28 meV per formula unit at most."], "energy_over_the_polar_phase_meV_per_formula_unit": {"monoclinic (P2₁/c)": {"r²SCAN+rVV10": -39.2, "r²SCAN": -56.2, "PBEsol": -56.0, "LDA": -45.2, "HSE06": -63.5, "methods_agree_on_the_sign": "yes"}, "antipolar orthorhombic (Pbca)": {"r²SCAN+rVV10": -18.2, "r²SCAN": -14.2, "PBEsol": -15.2, "LDA": -17.3, "HSE06": -11.3, "methods_agree_on_the_sign": "yes"}, "tetragonal (P4₂/nmc)": {"r²SCAN+rVV10": 59.5, "r²SCAN": 57.9, "PBEsol": 55.9, "LDA": 51.9, "HSE06": 51.2, "methods_agree_on_the_sign": "yes"}, "non-polar orthorhombic (Pbcn)": {"r²SCAN+rVV10": 63.0, "r²SCAN": 17.8, "PBEsol": 58.8, "LDA": 119.5, "HSE06": -8.4, "methods_agree_on_the_sign": "no"}}, "lowest_of_these": {"r²SCAN+rVV10": "monoclinic", "r²SCAN": "monoclinic", "PBEsol": "monoclinic", "LDA": "monoclinic", "HSE06": "monoclinic"}, "r²SCAN+rVV10_over_the_polar_phase_in_two_other_quasi_random_arrangements_searched_once_meV_per_formula_unit": [{"monoclinic": -42.9, "antipolar": -19.0, "tetragonal": 50.7, "Pbcn": 55.1}, {"monoclinic": -39.0, "antipolar": -19.0, "Pbcn": 58.4}], "changes": {"from": "HfO2, stress-free", "the monoclinic (P2₁/c) phase's energy over the polar phase's, in meV per formula unit": {"r²SCAN+rVV10": 5.0, "r²SCAN": 5.5, "PBEsol": 4.8, "LDA": 4.4, "HSE06": 5.8, "methods_agree_on_the_sign": "yes"}, "the antipolar orthorhombic (Pbca) phase's energy over the polar phase's, in meV per formula unit": {"r²SCAN+rVV10": 1.6, "r²SCAN": 1.8, "PBEsol": 1.5, "LDA": 1.3, "HSE06": 2.1, "methods_agree_on_the_sign": "too close to tell"}, "the tetragonal (P4₂/nmc) phase's energy over the polar phase's, in meV per formula unit": {"r²SCAN+rVV10": -21.8, "r²SCAN": -24.8, "PBEsol": -19.4, "LDA": -16.4, "HSE06": -26.0, "methods_agree_on_the_sign": "yes"}, "the non-polar orthorhombic (Pbcn) phase's energy over the polar phase's, in meV per formula unit": {"r²SCAN+rVV10": -2.9, "r²SCAN": -2.6, "PBEsol": -3.8, "LDA": -3.5, "HSE06": -4.3, "methods_agree_on_the_sign": "yes"}, "the polar phase's gap, in eV": {"r²SCAN+rVV10": -1.45, "r²SCAN": -1.44, "PBEsol": -1.25, "LDA": -1.23, "HSE06": -1.47, "methods_agree_on_the_sign": "yes"}, "the polar phase's last filled and first empty levels, in eV": {"HSE06": [0.05, -1.43]}}, "phases": {"polar orthorhombic (Pca2₁)": {"search": "PET-MAD relaxed 51 starts, of which 51 kept this phase, and r²SCAN+rVV10 refined 2.", "r²SCAN+rVV10": {"a_b_c_A": [5.235, 5.023, 5.049], "volume_per_cation_site_A3": 33.19, "by_element": {"Lu": {"coordination": 6.8, "bond_A": 2.224, "bader_charge_e": 2.22}, "Hf": {"coordination": 6.8, "bond_A": 2.131, "bader_charge_e": 2.73}, "Nb": {"coordination": 6.5, "bond_A": 2.045, "bader_charge_e": 2.88}, "O": {"coordination": 3.4, "bond_A": 2.127, "bader_charge_e": -1.35}}, "mean_anion_shifts_from_fluorite_A": {"tetragonal_along_a": 0.352, "polar_along_c": 0.286, "antipolar_along_c": 0.283}, "rms_shift_from_the_pure_phase_A": 0.06}, "r²SCAN": {"a_b_c_A": [5.252, 5.034, 5.065]}, "PBEsol": {"a_b_c_A": [5.232, 5.021, 5.047]}, "LDA": {"a_b_c_A": [5.184, 4.981, 5.002]}, "gap_eV": {"r²SCAN+rVV10": 3.53, "r²SCAN": 3.54, "PBEsol": 3.13, "LDA": 3.14, "HSE06": 4.67}}, "monoclinic (P2₁/c)": {"search": "PET-MAD relaxed 51 starts, of which 51 kept this phase, and r²SCAN+rVV10 refined 2.", "r²SCAN+rVV10": {"a_b_c_A": [5.261, 5.092, 5.189], "angles_deg": [90.0, 90.0, 99.2], "volume_per_cation_site_A3": 34.3, "by_element": {"Lu": {"coordination": 6.7, "bond_A": 2.214, "bader_charge_e": 2.21}, "Hf": {"coordination": 6.7, "bond_A": 2.126, "bader_charge_e": 2.72}, "Nb": {"coordination": 6.5, "bond_A": 2.043, "bader_charge_e": 2.88}, "O": {"coordination": 3.4, "bond_A": 2.124, "bader_charge_e": -1.35}}}, "r²SCAN": {"a_b_c_A": [5.298, 5.116, 5.186], "angles_deg": [90.0, 90.0, 99.4]}, "PBEsol": {"a_b_c_A": [5.274, 5.1, 5.179], "angles_deg": [90.0, 90.0, 99.6]}, "LDA": {"a_b_c_A": [5.214, 5.05, 5.146], "angles_deg": [90.0, 90.0, 99.5]}, "gap_eV": {"r²SCAN+rVV10": 3.46, "r²SCAN": 3.43, "PBEsol": 3.02, "LDA": 3.07, "HSE06": 4.56}, "last_filled_and_first_empty_levels'_shifts_from_the_polar_phase_eV": {"HSE06": [0.03, -0.08]}}, "antipolar orthorhombic (Pbca)": {"search": "PET-MAD relaxed 51 starts, of which 51 kept this phase, and r²SCAN+rVV10 refined 2.", "r²SCAN+rVV10": {"a_b_c_A": [5.221, 4.995, 5.053], "volume_per_cation_site_A3": 32.94, "by_element": {"Lu": {"coordination": 6.9, "bond_A": 2.227, "bader_charge_e": 2.22}, "Hf": {"coordination": 6.8, "bond_A": 2.133, "bader_charge_e": 2.73}, "Nb": {"coordination": 6.7, "bond_A": 2.052, "bader_charge_e": 2.89}, "O": {"coordination": 3.4, "bond_A": 2.129, "bader_charge_e": -1.35}}}, "r²SCAN": {"a_b_c_A": [5.231, 5.01, 5.068]}, "PBEsol": {"a_b_c_A": [5.219, 4.994, 5.051]}, "LDA": {"a_b_c_A": [5.178, 4.951, 5.006]}, "gap_eV": {"r²SCAN+rVV10": 3.57, "r²SCAN": 3.56, "PBEsol": 3.16, "LDA": 3.18, "HSE06": 4.72}, "last_filled_and_first_empty_levels'_shifts_from_the_polar_phase_eV": {"HSE06": [-0.13, -0.07]}}, "tetragonal (P4₂/nmc)": {"search": "PET-MAD relaxed 51 starts, of which 51 kept this phase, and r²SCAN+rVV10 refined 3.", "r²SCAN+rVV10": {"a_b_c_A": [5.182, 5.069, 5.058], "volume_per_cation_site_A3": 33.21, "by_element": {"Lu": {"coordination": 7.4, "bond_A": 2.271, "bader_charge_e": 2.24}, "Hf": {"coordination": 6.6, "bond_A": 2.134, "bader_charge_e": 2.74}, "Nb": {"coordination": 4.5, "bond_A": 1.929, "bader_charge_e": 2.85}, "O": {"coordination": 3.2, "bond_A": 2.126, "bader_charge_e": -1.36}}, "rms_shift_from_the_pure_phase_A": 0.18, "share_of_Hf_and_Zr_with_eight_bonds_of_those_that_vacancies_allow": 0.79}, "r²SCAN": {"a_b_c_A": [5.207, 5.083, 5.074]}, "PBEsol": {"a_b_c_A": [5.173, 5.07, 5.06]}, "LDA": {"a_b_c_A": [5.097, 5.023, 5.006]}, "gap_eV": {"r²SCAN+rVV10": 3.68, "r²SCAN": 3.77, "PBEsol": 3.34, "LDA": 3.0, "HSE06": 4.86}, "last_filled_and_first_empty_levels'_shifts_from_the_polar_phase_eV": {"HSE06": [-0.1, 0.1]}}, "non-polar orthorhombic (Pbcn)": {"search": "PET-MAD relaxed 51 starts, of which 51 kept this phase, and r²SCAN+rVV10 refined 2.", "r²SCAN+rVV10": {"a_b_c_A": [5.718, 4.907, 5.205], "volume_per_cation_site_A3": 36.51, "by_element": {"Lu": {"coordination": 5.9, "bond_A": 2.184, "bader_charge_e": 2.23}, "Hf": {"coordination": 5.8, "bond_A": 2.079, "bader_charge_e": 2.74}, "Nb": {"coordination": 5.6, "bond_A": 1.983, "bader_charge_e": 2.9}, "O": {"coordination": 2.9, "bond_A": 2.076, "bader_charge_e": -1.36}}}, "r²SCAN": {"a_b_c_A": [5.745, 4.911, 5.223]}, "PBEsol": {"a_b_c_A": [5.722, 4.91, 5.201]}, "LDA": {"a_b_c_A": [5.648, 4.887, 5.148]}, "gap_eV": {"r²SCAN+rVV10": 3.98, "r²SCAN": 3.97, "PBEsol": 3.6, "LDA": 3.62, "HSE06": 5.17}, "last_filled_and_first_empty_levels'_shifts_from_the_polar_phase_eV": {"HSE06": [-0.36, 0.14]}}}, "r²SCAN+rVV10_structure_of_the_polar_phase": {"cell_A": [[10.469, 0.0, 0.0], [0.0, 10.046, 0.0], [0.0, 0.0, 10.097]], "fractional_positions": {"Lu": "0.0144 0.0084 0.0009; 0.5153 0.5053 0.5002", "Hf": "0.0171 0.0088 0.5002; 0.9837 0.2412 0.2509; 0.9852 0.2407 0.7499; 0.0151 0.5089 0.0003; 0.0157 0.5087 0.4998; 0.9831 0.7424 0.2525; 0.9816 0.7413 0.7506; 0.2333 0.0091 0.2484; 0.2331 0.0094 0.7505; 0.2642 0.2395 0.9966; 0.2674 0.2396 0.4980; 0.2332 0.5083 0.7517; 0.2680 0.7430 0.9981; 0.2648 0.7422 0.5012; 0.5165 0.0095 0.0009; 0.5151 0.0082 0.4973; 0.4858 0.2414 0.2520; 0.4838 0.2402 0.7504; 0.5163 0.5079 0.9994; 0.4851 0.7410 0.2501; 0.7348 0.0102 0.2498; 0.7365 0.0096 0.7528; 0.7669 0.2429 0.0017; 0.7673 0.2412 0.5014; 0.7334 0.5103 0.2503; 0.7328 0.5078 0.7496; 0.7676 0.7422 0.9994; 0.7650 0.7410 0.4993", "Nb": "0.2336 0.5093 0.2484; 0.4843 0.7407 0.7472", "O": "0.1353 0.1522 0.1291; 0.1187 0.1447 0.3756; 0.1327 0.1441 0.6239; 0.1243 0.1513 0.8711; 0.0686 0.4171 0.1879; 0.1873 0.4133 0.4237; 0.0678 0.4102 0.6797; 0.1850 0.4132 0.9330; 0.1401 0.6412 0.1287; 0.1165 0.6440 0.3748; 0.1342 0.6433 0.6252; 0.1161 0.6446 0.8767; 0.0705 0.9076 0.1900; 0.1862 0.9110 0.4336; 0.0681 0.9084 0.6800; 0.1903 0.9082 0.9267; 0.3825 0.1124 0.1248; 0.3682 0.0979 0.3743; 0.3829 0.1038 0.6246; 0.3690 0.1028 0.8753; 0.3122 0.3515 0.1845; 0.4316 0.3282 0.4278; 0.3177 0.3421 0.6775; 0.4320 0.3393 0.9318; 0.3815 0.6021 0.1269; 0.3568 0.6063 0.3699; 0.3844 0.6138 0.6319; 0.3689 0.6069 0.8745; 0.3214 0.8433 0.1743; 0.4351 0.8353 0.4324; 0.3210 0.8382 0.6850; 0.4399 0.8358 0.9240; 0.6327 0.1453 0.1250; 0.6172 0.1437 0.3744; 0.6331 0.1388 0.6255; 0.6155 0.1455 0.8762; 0.5652 0.4103 0.1806; 0.6897 0.4063 0.4255; 0.5700 0.4068 0.6896; 0.6849 0.4141 0.9343; 0.6315 0.6447 0.1223; 0.6216 0.6502 0.3719; 0.6312 0.6517 0.6306; 0.6124 0.6483 0.8719; 0.5662 0.9113 0.1821; 0.6840 0.9125 0.4342; 0.5615 0.9021 0.6861; 0.6848 0.9133 0.9337; 0.8780 0.1100 0.1299; 0.8683 0.1053 0.3766; 0.8849 0.1037 0.6261; 0.8628 0.1116 0.8723; 0.8206 0.3449 0.1794; 0.9382 0.3369 0.4337; 0.8177 0.3396 0.6807; 0.9373 0.3389 0.9329; 0.8852 0.6083 0.1248; 0.8682 0.6036 0.3754; 0.8816 0.6047 0.6242; 0.8654 0.6002 0.8752; 0.8168 0.8407 0.1804; 0.9334 0.8384 0.4322; 0.8148 0.8406 0.6805; 0.9302 0.8321 0.9257"}}, "run_times": ["one phase's search with PET-MAD, and its r²SCAN+rVV10 relaxations in our DFT code, 20 runs (96 atoms): 130 to 1,865 s each on 8 vCPUs (AMD EPYC, Intel Xeon).", "tighter r²SCAN+rVV10 relaxations of the phases in our DFT code, 14 runs (96 atoms): 57 to 317 s each on 8 vCPUs (AMD EPYC, Intel Xeon).", "r²SCAN+rVV10 single points in our DFT code, with a search for lower electronic states and Bader charges (96 atoms): 807 s on 16 vCPUs (AMD EPYC).", "the phases, bands and saddle relaxed again in r²SCAN, in our DFT code, with steps from PET-MAD (96 atoms): 1,929 s on 8 vCPUs (AMD EPYC).", "tighter r²SCAN relaxations of the phases in our DFT code (96 atoms): 807 s on 8 vCPUs (Intel Xeon).", "r²SCAN single points in our DFT code, with a search for lower electronic states (96 atoms): 2,657 s on 16 vCPUs (Intel Xeon).", "the phases, bands and saddle relaxed again in PBEsol, in our DFT code, with steps from PET-MAD (96 atoms): 3,297 s on 8 vCPUs (Intel Xeon).", "tighter PBEsol relaxations of the phases in our DFT code (96 atoms): 356 s on 8 vCPUs (AMD EPYC).", "PBEsol single points in our DFT code, with a search for lower electronic states (96 atoms): 243 s on 16 vCPUs (AMD EPYC).", "the phases, bands and saddle relaxed again in LDA, in our DFT code, with steps from PET-MAD (96 atoms): 4,310 s on 8 vCPUs (AMD EPYC 9755).", "tighter LDA relaxations of the phases in our DFT code (96 atoms): 253 s on 8 vCPUs (Intel Xeon).", "LDA single points in our DFT code, with a search for lower electronic states (96 atoms): 145 s on 16 vCPUs (AMD EPYC).", "HSE06 single points in our DFT code, with a search for lower electronic states, 2 runs (96 atoms): 83 to 86 s each on one H100.", "r²SCAN+rVV10 single points in our DFT code, with a search for lower electronic states, 3 runs (96 atoms): 175 to 216 s each on 16 vCPUs (Intel Xeon, Intel Xeon 6975P-C)."]}